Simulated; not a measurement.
{"formula": "ZnIn2Se4", "space_group": "P3m1", "property": "band gap", "method": {"name": "HSE06, without phonons or spin–orbit coupling, but for the values that name the coupling", "program": "dft", "known_error": "In our tests on 27 semiconductors to which it gave under 1 eV, HSE06 missed the measured gap by 0.2 eV on average."}, "notes": ["The change that spin–orbit coupling makes to the gap is from HSE06 made self-consistent with it.", "In our tests on 16 gaps under 4 eV, HSE06 with the coupling was 0.2 eV narrower than measured on average, and it can be 1 eV narrower in an ionic crystal."], "caution": "The crystal's structure or ground state is in some doubt; see the notes after the results.", "values": {"band_gap_eV": 0.7, "gap_type": "direct", "valence_top_at": "Γ", "conduction_bottom_at": "Γ", "least_direct_gap_eV": 0.7, "band_gap_with_spin_orbit_eV": 0.58, "least_direct_gap_with_spin_orbit_eV": 0.58}, "measured": ["Measured on ZnIn2Se4 (phase not stated): band gap 1.82 eV (one of three discrepant reported values).", "Measured on ZnIn2Se4 (thiogallate, I-4): band gap 1.74 eV (300 K, indirect, optical).", "Measured on ZnIn2Se4 (alloy, I-42m): smallest direct gap 1.82 eV.", "Measured on ZnIn2Se4 (phase not stated): smallest direct gap 2.0 eV."], "structure": {"cell": {"a": 4.036, "c": 12.936}, "sites": [["Zn", "1a", 0, 0, 0], ["In", "1b", "1/3", "2/3", 0.3705], ["In", "1c", "2/3", "1/3", 0.6919], ["Se", "1a", 0, 0, 0.2797], ["Se", "1a", 0, 0, 0.7966], ["Se", "1b", "1/3", "2/3", 0.0487], ["Se", "1b", "1/3", "2/3", 0.5685]], "relaxed_in": "r²SCAN+rVV10", "starting_structure": "a calculated one from the Alexandria database"}, "ground_state": {"method": "r²SCAN+rVV10", "program": "dft", "energy_above_hull_meV_per_atom": 64, "band_gap_eV": 0.3, "magnetic_order": "none"}, "notes_on_the_results": {"notes": ["The valence bands are as high at A, to within 0.01 eV.", "The remaining notes are on the crystal's structure and ground state.", "The crystal lies 64 meV per atom above another structure of this formula, a measured one (COD 1537376) in space group I-4."]}, "run_times": {"this_property": ["HSE06 single point with band energies, 2 runs (7 atoms, 144 k-points): 33 s (bands at 3 k-points) and 34 s (bands at 2 k-points) on 16 vCPUs (AMD EPYC).", "r²SCAN+SOC single point with band energies (7 atoms, 72 k-points, with a search for the band edges over many further k-points): 10 s on 16 vCPUs (Intel Xeon).", "HSE06+SOC single point with band energies, 2 runs (7 atoms, 144 k-points): 4.2 min (bands at 3 k-points) and 5.2 min (bands at 2 k-points) on 32 vCPUs (Intel Xeon).", "r²SCAN single point, 2 runs (7 atoms): 11 s (72 k-points) and 16 s (225 k-points) on 4 vCPUs (Intel Xeon).", "r²SCAN single point with band energies, 2 runs (7 atoms, 144 k-points): 11 s (bands at 17 k-points) and 33 s (bands at 122 k-points) on 4 vCPUs (Intel Xeon).", "Together these used 5.5 vCPU-hours."]}}